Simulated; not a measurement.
{"formula": "Sr2HoSbO6", "space_group": "P2_1/c", "property": "relaxed structure and formation energy", "method": {"name": "r²SCAN", "program": "our DFT code", "known_error": "On compounds of trivalent lanthanides with 4f in the core in our tests, it missed measured volumes by 1.5% and five formation enthalpies by 0.1 eV per atom on average. Its competing phases and elements may have used any of our builds. Put on one zero, their energies agreed within 0.13 meV per atom in nine of ten, but about one magnetic run in fifty ended in another state."}, "notes": ["A learned potential took the relaxation's first steps, and DFT finished it. No distortion of lower symmetry was looked for, except any that an order of spins or orbitals brings, so the crystal may be unstable against one.", "The values with spin–orbit coupling rest on a further run, with no atom moved. All the others leave it out.", "The hull is built from a list of measured and predicted phases of these elements, in the same method. Most of those were relaxed by a learned potential and then loosely by DFT, which in a few left the potential's cell as it was.", "A label such as O1 counts that element's sites, in the structure's order.", "Ho is calculated as trivalent, with its 4f electrons held in the core, so their moment and levels are left out. Its PAW file is pslibrary's, regenerated with an added f projector that was set by agreement with VASP.", "Holding 4f in the core leaves false steps in formation energy from one lanthanide to the next. In our tests against measurement, and relative to La₂O₃, the sesquioxides in plain r²SCAN are bound too weakly by 0.4 eV for each Pr, 0.25 for Nd and 0.1 for Sm, and too strongly by up to 0.1 for Tb to Er and 0.2 for Tm. Gd's and Lu's, with 4f in the valence, are 0.15 and 0.2 too weak on that scale. The steps are smaller in alloys. The energy above the hull mostly cancels these steps. A frozen 4f shell overstates the lanthanides' contraction. In our r²SCAN tests against measured cells, insulators' volumes were typically 2% too large with Pr or Nd and 1 to 2% too small with Dy to Tm, against 0.5% too large with Y, La or Lu.", "The gap in r²SCAN is usually too narrow, but the 4f levels that are left out, above all Pr's and Tb's, can really lie inside a wide gap, and make the real one narrower still.", "Its values with spin–orbit coupling are our DFT code's without it, plus the changes that VASP finds in r²SCAN, since our DFT code can't add it with our PAW files that hold 4f electrons in the core."], "caution": "Some of these results are doubtful; see the notes after them.", "structure": {"cell": {"a": 5.804, "b": 5.847, "c": 10.051, "beta": 125.07}, "sites": [["Sr", "4e", 0.2578, 0.0315, 0.7505], ["Ho", "2a", 0, 0, 0], ["Sb", "2d", 0.5, 0, 0.5], ["O", "4e", 0.1905, 0.0187, 0.2642], ["O", "4e", 0.2675, 0.7023, 0.038], ["O", "4e", 0.3406, 0.228, 0.04]], "relaxed_in": "r²SCAN", "before_relaxation": {"source": "a calculated one from the Materials Project", "space_group": "P2_1/c", "cell": {"a": 5.859, "b": 5.908, "c": 10.152, "beta": 125.06}, "sites": [["Sr", "4e", 0.2576, 0.0312, 0.7504], ["Ho", "2a", 0, 0, 0], ["Sb", "2d", 0.5, 0, 0.5], ["O", "4e", 0.1887, 0.0198, 0.2636], ["O", "4e", 0.2669, 0.7024, 0.0387], ["O", "4e", 0.3411, 0.2267, 0.0406]]}}, "values": {"formation_energy_eV_per_atom": -2.966, "energy_above_hull_meV_per_atom": 0, "band_gap_eV": 4.72, "gap_is_direct": false, "least_direct_gap_eV": 4.78, "density_g_per_cm3": 6.64, "volume_Å3_per_atom": 13.96, "magnetic_order_without_4f_moments": "none", "formation_energy_with_spin_orbit_eV_per_atom": -2.959, "band_gap_with_spin_orbit_eV": 4.72, "least_direct_gap_with_spin_orbit_eV": 4.78, "dimensions_of_bonding": 3, "is_polar": false, "nearest_neighbours_Å": {"Sb–O": 1.99, "Ho–O": 2.21, "Sr–O": 2.54}, "neighbours": {"Sr": "10 O at 2.54 to 3.30 Å [2 more O at 3.45 to 3.48 Å]", "Ho": "6 O (2 at 2.21 and 4 at 2.22 Å) [HoO₆ octahedron]", "Sb": "6 O at 1.99 Å [SbO₆ octahedron]", "O1": "1 Sb at 1.99 Å, 1 Ho at 2.22 Å and 4 Sr (2 at 2.54 to 2.67 and 2 at 3.25 to 3.30 Å)", "O2": "1 Sb at 1.99 Å, 1 Ho at 2.21 Å and 3 Sr (1 at 2.56, 1 at 2.79 and 1 at 2.92 Å)", "O3": "1 Sb at 1.99 Å, 1 Ho at 2.22 Å and 3 Sr (1 at 2.56, 1 at 2.80 and 1 at 2.90 Å)"}, "shortest_distances_of_other_pairs_Å": {"Sr–Sb": 3.42, "Sr–Ho": 3.43}, "lowest_mixture_of_other_formulas": [{"formula": "Sr6Sb2O11", "space_group": "P1", "share_of_atoms": 0.475, "formation_energy_eV_per_atom": -2.655, "structure_is_by_analogy": true}, {"formula": "Sr2Sb2O7", "space_group": "Imma", "share_of_atoms": 0.275, "formation_energy_eV_per_atom": -2.335, "structure_is_from": "the Materials Project"}, {"formula": "Ho2O3", "space_group": "Ia-3", "share_of_atoms": 0.25, "formation_energy_eV_per_atom": -3.946, "structure_is_from": "the Materials Project"}], "energy_above_that_mixture_meV_per_atom": -77}, "measured": ["Measured on Sr2HoSbO6 (tetragonal): density 6.69 g/cm³."], "notes_on_the_results": {"notes": ["Through its 10 O, Sr shares faces with 2 Sr, 2 Ho and 2 Sb, edges with 4 Sr, 2 Ho and 2 Sb, and corners with 8 Sr. Through its 6 O, Ho shares faces with 4 Sr, edges with 4 Sr, and corners with 6 Sb. Through its 6 O, Sb shares faces with 4 Sr, edges with 4 Sr, and corners with 6 Ho.", "The formation energy is relative to fcc Sr (ferromagnetic in r²SCAN, unlike the real metal; the moments lower that metal by about 8 meV per Sr atom), hcp Ho (taken without spin, though weak 5d moments would lower that metal by about 20 meV per atom in r²SCAN with 4f frozen), rhombohedral Sb and O₂ molecules.", "Learned potentials relaxed some other structures of this formula and put them higher, and DFT didn't calculate them, so one may still be lower. The nearest is in space group Fm-3m, and is estimated to lie about 45 meV per atom higher.", "The relaxed crystal is itself among the listed phases, one from the Materials Project, and the Materials Project or the COD lists a sample in its space group.", "No moments survive from a start with parallel spins.", "The band gap is indirect, from the zone-boundary point k = (0.5, 0.5, −0.5) to Γ. The least direct gap lies at Γ. Here k is in the reciprocal axes of the conventional cell.", "In VASP's r²SCAN, the gap with spin–orbit coupling is 4.71 eV, against 4.71 eV without it."]}, "run_times": {"relaxation_and_ground_state": ["The learned potential PET-OMat, first guess at the structure, which DFT may not use (20 atoms): 8 s on 4 vCPUs (AMD EPYC).", "Our DFT code, r²SCAN single point (20 atoms, 36 k-points, spin-polarised): 21 s on 4 vCPUs (AMD EPYC).", "Our DFT code, r²SCAN single point (20 atoms, 150 k-points): 12 s on 16 vCPUs (AMD EPYC).", "Our DFT code, r²SCAN relaxation (20 atoms, 36 k-points, 5 steps): 10 s on 16 vCPUs (AMD EPYC).", "Our DFT code, r²SCAN single point with band energies (20 atoms, 36 k-points, bands at 96 k-points): 12 s on 16 vCPUs (AMD EPYC).", "Our DFT code, r²SCAN single point with band energies (20 atoms, 36 k-points, bands at 25 k-points): 18 s on 4 vCPUs (AMD EPYC)."]}}